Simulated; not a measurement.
{"formula": "La2GaN3", "space_group": "C2/c", "property": "point defect", "of": {"defect": "Mg on La's site", "site": ["La", "8f", 0.2395, 0.2068, 0.8491]}, "method": {"name": "HSE06 supercell at one k-point, with the atoms held where r²SCAN left them after a search in PBEsol, and corrected for its size", "program": "VASP 6.6.1, with our DFT code for the band gap and the permittivities, and pydefect 0.10.1 for the correction"}, "notes": ["Only the nearest neighbours are listed, so longer bonds may be left out.", "The remaining notes are on the crystal's structure and ground state.", "The gap in r²SCAN is typically 20 to 30% too narrow, by our tests."], "caution": "Some of these results are doubtful; see the notes after them.", "structure": {"cell": {"a": 5.714, "b": 10.932, "c": 11.993, "beta": 93.48}, "sites": [["La", "8f", 0.2391, 0.1053, 0.4252], ["La", "8f", 0.2395, 0.2068, 0.8491], ["Ga", "8f", 0.2308, 0.4985, 0.3372], ["N", "4e", 0, 0.5982, 0.25], ["N", "4e", 0, 0.9926, 0.25], ["N", "8f", 0.1741, 0.3229, 0.3703], ["N", "8f", 0.2176, 0.1005, 0.0286]], "relaxed_in": "r²SCAN", "starting_structure": "a calculated one from the Materials Project"}, "values": {"host_band_gap_eV": 2.63, "stable_charges": null, "transition_levels": [{"charges": "+2/-1", "above_valence_band_eV": null, "below_conduction_band_eV": null}]}, "ground_state": {"method": "r²SCAN", "program": "our DFT code", "energy_above_hull_meV_per_atom": 0, "magnetic_order": "none"}, "notes_on_the_results": {"notes": ["Charges from +3 to −1 were calculated, in a supercell of 72 atoms whose images lie 10.2 Å apart. There, at one mean-value k-point, away from Γ, VASP relaxed 17 defect structures with PBEsol, and then, with r²SCAN, the best at each charge that the defect held. A relaxation stops, often at its first step in the second functional, once it is predicted to gain under 4 meV more in the first or 8 meV in the second, and that gain is counted. One that runs out of steps may have up to 50 meV left. The size correction (after Kumagai and Oba) uses a static permittivity of 35 to 42 by axis. Of two sites it is on the one that is lowest at a charge of −1, by 0.20 eV in PBEsol. Its other charges were started only there, and on another site its levels may differ.", "VASP then ran HSE06 on five of the defect's structures and on the perfect cell, with the atoms held. Those are the states that were stable in r²SCAN or might become so, and the hybrid hasn't tested any other charge. The valence-band top is the perfect cell's highest level, moved by r²SCAN's step from its k-point to the true top, and the gap of 2.6 eV is HSE06's by our DFT code.", "The study in r²SCAN has these doubts. The closed shell at a charge of +1 came out unstable beside a stable open one, from whose structure it wasn't started. So a lower form or spin of it may have been missed, and its energy and levels aren't settled. The hybrid ran only on its structures, so a level beside a charge of +1 isn't settled here either.", "As the Fermi level rises through the gap, the defect's charge seems to go from +2 to −1. (+2/−1) isn't settled, and came out 0.61 eV above the valence-band top and 2.02 eV below the conduction-band bottom. It takes more than one electron at once (negative U), and there the charge +1 lies 0.62 eV higher and 0 lies 0.42 eV higher.", "Counting from the valence-band top, the study from r²SCAN's energies, in the same gap, has (+2/−1) at 0.56 eV. Not all of that study's levels are settled.", "At a charge of −1, it has 3 N at 2.07 to 2.17 Å, where La had 6 N at 2.46 to 2.80 Å (of which 3 N are now 3.23 to 3.47 Å away), and lies 0.7 Å off the site. At a charge of +2, with one unpaired electron and 80% of the atoms' spin on two N, it has 5 N at 2.16 to 2.36 Å, where La had 6 N at 2.46 to 2.80 Å (of which 1 N is now 3.49 Å away), and lies 0.5 Å off the site, and one N atom has moved 1.4 Å off its site, and two N have formed a bond of 1.40 Å.", "Much of the conduction-band bottom lies on La, whose 4f levels r²SCAN misplaces, so the defect's levels are less sure than usual.", "HSE06 often makes so wide a gap too narrow, by a few tenths of an eV or, in the widest, by over 2 eV, so levels may lie further from one edge or both than is given, and one just inside the true gap may be missed."], "on_the_method": {"known_error": "Only two deep acceptors' levels were checked, which were 0.06 and 0.13 eV deeper than measured."}}, "run_times": {"this_property": ["Our DFT code, r²SCAN single point (24 atoms, 30 k-points): 16 s on 4 vCPUs (AMD EPYC).", "Our DFT code, HSE06 single point with band energies (24 atoms, 30 k-points, bands at 3 k-points): 4.5 min on 16 vCPUs (AMD EPYC).", "Our DFT code, r²SCAN single point with band energies (24 atoms, 75 k-points, bands at 4 k-points): 12 s on 16 vCPUs (AMD EPYC).", "Our DFT code, r²SCAN DFPT Γ-point phonons, permittivity and Born charges with their ground state (24 atoms, 48 k-points, further k-points of its own for the field's response): 1.7 min on 16 vCPUs (AMD EPYC).", "pydefect, finite-size charge corrections, 31 runs: 2 to 4 s each on 4 vCPUs (AMD EPYC), summing to 76 s.", "Its runs, timed or not, include those on the perfect crystal, and the semilocal search for the defect's structures."]}}